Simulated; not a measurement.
{"formula": "V2MoPd9", "space_group": "P4/mmm", "property": "magnetic ground state among collinear orders", "method": {"name": "r²SCAN", "program": "dft", "known_error": "On metals of V to Ni other than oxides and halides in our tests, it told rightly whether a magnet has a net moment or is an antiferromagnet in 82 of 96, made strong magnets' net moments 14% too large on average, and gave moments to 13 of 22 that have no magnetic order. Its competing phases and elements may have used any of our builds. Put on one zero, their energies agreed within 0.13 meV per atom in nine of ten, but about one magnetic run in fifty ended in another state."}, "notes": ["The moments are spins alone, and a site's is that within a sphere whose radius is about 0.4 of its atom's shortest bond.", "Plain r²SCAN's moments in the antiferromagnetic metals that we tested were about right where the measured ones are large, but 1 to 2 μB too high where those are about 2 μB or less. Plain r²SCAN also gives moments, small or large, to many metals that have no magnetic order."], "caution": "Some of these results are doubtful; see the notes after them.", "structure": {"cell": {"a": 3.911, "c": 11.612}, "sites": [["V", "2g", 0, 0, 0.3379], ["Mo", "1a", 0, 0, 0], ["Pd", "1c", 0.5, 0.5, 0], ["Pd", "2e", 0, 0.5, 0.5], ["Pd", "2h", 0.5, 0.5, 0.3331], ["Pd", "4i", 0, 0.5, 0.1672]], "relaxed_in": "r²SCAN", "starting_structure": "a calculated one from the Alexandria database"}, "values": {"magnetic_order": "antiferromagnetic", "kind_of_order_is_decided_in_this_method": true, "net_moment_μB_per_formula_unit": 0.0, "site_moments_μB": {"V": [1.92, -1.92], "Mo": [1.34, -1.34]}, "list_of_orders": [{"order": "the ground state's order (spins opposed in all of the V–V pairs at 3.74 Å, all at 3.91 Å and all of the Mo–V pairs at 3.92 Å)", "energy_meV_per_magnetic_atom": -23}, {"order": "parallel spins (1.1 μB on Mo)", "energy_meV_per_magnetic_atom": 0}, {"order": "spins opposed in all of the V–V pairs at 3.74 Å, none at 3.91 Å and none of the Mo–V pairs at 3.92 Å", "energy_meV_per_magnetic_atom": 8.7}, {"order": "Mo opposed to V (spins opposed in none of the V–V pairs at 3.74 Å, none at 3.91 Å and all of the Mo–V pairs at 3.92 Å) (0.9 μB on Mo)", "energy_meV_per_magnetic_atom": 15.2}]}, "ground_state": {"method": "r²SCAN", "program": "dft", "energy_above_hull_meV_per_atom": 38}, "notes_on_the_results": {"notes": ["By their coarse meshes of k-points, the list's energies can be several meV off.", "Spins are opposed in all of the V–V pairs at 3.77 Å and in all of the Mo–Mo pairs at 3.91 Å.", "This is the lowest state found from 13 collinear starts. The list's distances and energies, per V or Mo atom, are from rougher runs with fewer k-points, on the structure relaxed from parallel spins. With the two compared states relaxed and with the full k-points, this state lies 26 meV per V or Mo atom below parallel spins. The list leaves out further states, from +10.3 up."]}}